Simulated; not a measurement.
{"material": "amorphous Sb₁₆Si₈Te₅₄.₇S₂₁.₃", "family": "chalcogenide glasses", "design": {"Ge": 0, "As": 0, "Sb": 16, "Si": 8, "Ga": 0, "chalcogens": {"Te": 72, "S": 28}}, "nominal_atomic_percent": {"Sb": 16, "Si": 8, "Te": 54.72, "S": 21.28}, "method": "A learned potential (a NEP fitted to r²SCAN-D3) cooled 16 melts of about 400 atoms from 1400 K at 0.5 K/ps in LAMMPS. The melts were cooled under 0.1 GPa, which was then released. The densities and neighbours are the potential's, at 300 K, over the 16 that stayed amorphous. The mean coordination counts an atom's neighbours, which lie within 1.18 times the sum of the covalent radii. The neighbours are counted in the same way. The rest are means over small cells, which the potential quenched faster. r²SCAN-D3 in the DFT code relaxed the atoms without spin, in a cell whose volume the potential had set, and HSE06 was run on the result. A gap lies between a cell's highest filled and lowest empty levels at Γ. The gap without tail states leaves about four orbitals per hundred atoms out of each band. The formation energy is from the elements' crystals, with no correction. The quench is many orders of magnitude faster than any real melt's, and the glass has no hydrogen or pores, so a deposited film may be denser or lighter. This composition may crystallise or unmix when it is really melted. In tests r²SCAN-D3 lowered the potential's resting cells by 20 to 75 meV/atom, so the potential's structures are approximate. No glass with Sb and without Ge was compared with measurements. In such selenides this potential has given Sb four Se at 2.72 Å, where measured Ge–Ga–Sb–Se glasses have three at 2.58 Å, so this network may be its artefact.", "check_against_measurements": {"summary": "This method's density was compared with 44 bulk chalcogenide glasses. It was 5% low on average and 12% low at worst, and a change between any two was off by 4.4% (root mean square). Between like glasses of one series it did no better than keeping the volume of an atom constant. The error follows the composition, for a reason that is unchecked. Ge–As–Se glasses with at most 25% Ge and at least 60% Se were 6 to 10% too light and GeS₂ 12%, while selenides with 33 to 40% Ge were within 2%, glasses with Ga within about 3%, and tellurides 0 to 5% too light. The number density is the same quantity over the known mean mass, so it has the same errors. No deposited film was compared, and nor was any gap, formation energy or coordination number.", "properties": {"density": {"bar": "met", "least_change_taken_as_resolved": "13%"}, "number density": {"bar": "met", "least_change_taken_as_resolved": "13%"}}}, "density_g_per_cm3": {"mean": 4.918, "standard_error": 0.006}, "atoms_per_nm3": {"mean": 30.107, "standard_error": 0.036}, "mean_coordination": {"mean": 2.726, "standard_error": 0.011}, "formation_energy_ev_per_atom": {"mean": -0.114, "standard_error": 0.008}, "r2scan_gap_ev": {"mean": 0.37, "standard_error": 0.081}, "r2scan_gap_without_tail_states_ev": {"mean": 1.089, "standard_error": 0.033}, "hse06_gap_ev": {"mean": 0.527, "standard_error": 0.107}, "hse06_gap_without_tail_states_ev": {"mean": 1.415, "standard_error": 0.039}, "each_glass_density_g_per_cm3": [4.934, 4.922, 4.911, 4.906, 4.922, 4.899, 4.945, 4.884, 4.897, 4.959, 4.957, 4.935, 4.908, 4.912, 4.919, 4.886], "neighbours": {"Sb": {"Sb": {"number": 0.002, "distance_angstrom": 3.0}, "Si": {"number": 0.002, "distance_angstrom": 2.936}, "S": {"number": 0.78, "distance_angstrom": 2.511}, "Te": {"number": 2.923, "distance_angstrom": 2.981}}, "Si": {"Sb": {"number": 0.004, "distance_angstrom": 2.936}, "Si": {"number": 0.031, "distance_angstrom": 2.597}, "S": {"number": 3.771, "distance_angstrom": 2.138}, "Te": {"number": 0.229, "distance_angstrom": 2.541}}, "S": {"Sb": {"number": 0.587, "distance_angstrom": 2.511}, "Si": {"number": 1.419, "distance_angstrom": 2.138}, "Te": {"number": 0.003, "distance_angstrom": 2.536}}, "Te": {"Sb": {"number": 0.855, "distance_angstrom": 2.981}, "Si": {"number": 0.033, "distance_angstrom": 2.541}, "S": {"number": 0.001, "distance_angstrom": 2.536}, "Te": {"number": 1.637, "distance_angstrom": 2.928}}}, "small_cells": {"asked": 6, "relaxed": 6, "with_hse06": 6, "whose_relaxation_ended_early": 0, "with_crystalline_order": 0}, "run_times": ["a learned potential's quench at 0.5 K/ps in LAMMPS, 4 melts to a run, 4 runs (399 to 400 atoms): 7,225 to 7,581 s each on 4 vCPUs (AMD EPYC).", "a learned potential's quench of 6 small cells in LAMMPS (78 atoms): 310 s on 4 vCPUs (AMD EPYC).", "r²SCAN-D3 relaxation, 6 runs (78 to 83 atoms): 140 to 491 s each on 16 vCPUs (AMD EPYC, Intel Xeon).", "r²SCAN-D3 single point, 6 runs (78 to 83 atoms): 10 to 14 s each on 16 vCPUs (AMD EPYC, Intel Xeon).", "HSE06 single point, 6 runs (78 to 83 atoms): 26 to 106 s each on 16 vCPUs (AMD EPYC)."]}